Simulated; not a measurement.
{"property": "how strain changes a hop's barrier", "host": "zinc-blende AlAs", "formula": "AlAs", "defect": "an interstitial Mg", "symbol": "Mg_i", "method": "Plane-wave PAW DFT, in a supercell of 256 sites with one k-point away from Γ, Gaussian smearing of 0.01 eV and no symmetry, at 0 K and without vibrations, dispersion or spin–orbit coupling. The starts are the lowest form and the highest saddle of the lowest path for long-range travel that a search with elastic bands had found in r²SCAN, without strain and with an older build. r²SCAN relaxed the atoms to 0.005 eV/Å without strain, and to 0.01 at each strain of the series. The saddle, to twice those forces, came from a minimum-mode search that tested its curvature and order once but not its ends, and was mostly followed by relaxations across that mode and our own Newton steps along it. HSE06 and PBEsol each moved the atoms again, without strain. Each method has its own lattice and elastic constants, and its cutoff's middle is 450 eV in r²SCAN, 390 eV in HSE06 and 390 eV in PBEsol. Each relaxed cell was searched for lower electronic states. A strained one starts from the unstrained structure and magnetic order, so another form may come lower under strain. Dipoles come from the stress less the perfect supercell's, averaged over the defect's own symmetry. Charged formation energies have Kumagai and Oba's correction, with r²SCAN's static permittivity and its slope in the strain. Their dipoles take the band edge's own slope, in place of the program's estimated offset. A barrier is a plain difference of energies.", "known_error": "This kind missed its check against measurements. The main methods missed five measured migration volumes, all small, by 93% of their mean size on average. Only one was in a host with a gap, germanium, where r²SCAN has the right sign but over twice the size. No saddle's anisotropy was checked. A migration volume can depend on the supercell's size, mostly in oxides and Ge. In r²SCAN a larger supercell changed 13 of 77 migration volumes by over 10% and 0.5 Å³, with a median of 19% among those. Ten of them were among the 32 in oxides, and two among the five in Ge.", "definitions": "Strain and stress are positive in tension. The conventional cell's a lies along x and its b in the plane of x and y, and tensors are listed as xx, yy, zz, yz, xz and xy. The elastic dipole is minus the formation energy's slope in the strain, with the atoms' chemical potentials fixed. The relaxation volume is that energy's slope in the pressure, where 1 Å³ is 6.24 meV/GPa. It's the crystal's change of volume at a fixed number of sites. An atom's listed neighbours are only its nearest, and may leave out bonds that are over about a tenth longer. A charged defect's values depend on where its electrons go, and have the Fermi level tied to the valence band's top unless they name the conduction band. Where a strain splits either edge, dipoles and slopes take its mean. The barrier is the saddle's energy over the lowest form's, which needn't lie beside it, and leaves out the defect's formation. The migration dipole is the saddle's less the mean over the lowest form's orientations, and a positive migration volume means that pressure raises the barrier. Under biaxial strain the crystal is a film on the named plane with a free face, and under uniaxial stress a bar along the named direction with free sides, both by linear elasticity. Slopes are for the printed orientation under each equivalent plane or direction. The series takes at each sign the one that lowers the energy most, as if the defect could turn, and does so for the form and the saddle separately, so it gives the easiest copy of this hop, which needn't be enough for long-range travel. The barrier's slopes hold only while a strain splits the lowest form's orientations by less than kT.", "notes": ["This charge needn't be the stable one at a given Fermi level."], "host_crystal": {"space_group": "F-43m", "a_b_c_Å": {"r²SCAN": [5.679, 5.679, 5.679], "HSE06": [5.683, 5.683, 5.683], "PBEsol": [5.674, 5.674, 5.674]}, "volume_per_atom_Å3": {"r²SCAN": 22.89, "HSE06": 22.94, "PBEsol": 22.84}, "bulk_modulus_GPa": {"r²SCAN": 76, "HSE06": 76, "PBEsol": 72}, "elastic_constants_in_r²SCAN_GPa": {"C11": 116, "C12": 55, "C44": 58}, "band_gap_eV": {"r²SCAN": 1.81, "HSE06": 2.09, "PBEsol": 1.34}, "gap_under_pressure_meV_per_GPa": {"r²SCAN": -19.6, "HSE06": -21.4, "PBEsol": -23.3}}, "lowest_form": {"charge": 2, "net_spin_μB": 0, "structure_in_r²SCAN": {"point_group_within_0.04_Å": "-43m", "in_words": "One Mg lies between the sites, with 4 As at 2.52 Å and 6 Al at 2.98 Å.", "nearest_atoms_Å": ["Mg 0.00 0.00 0.00", "As 1.46 -1.46 -1.46", "As 1.46 1.46 1.46", "As -1.46 1.46 -1.46", "As -1.46 -1.46 1.46", "Al 0.00 0.00 2.98", "Al -2.98 0.00 0.00", "Al 2.98 0.00 0.00", "Al 0.00 -2.98 0.00", "Al 0.00 2.98 0.00", "Al 0.00 0.00 -2.98"]}, "Bader_charges_and_volumes_in_r²SCAN": "Mg +1.63 e and 5.6 Å³; the perfect host's Al +2.11 e and 7.2 Å³; the perfect host's As -2.11 e and 38.6 Å³", "elastic_dipole_eV": {"r²SCAN": [7.8, 7.8, 7.8, 0.0, 0.0, 0.0], "HSE06": [7.6, 7.6, 7.6, 0.0, 0.0, 0.0], "PBEsol": [7.5, 7.5, 7.5, 0.0, 0.0, 0.0]}, "relaxation_volume_Å3": {"r²SCAN": 16.4, "HSE06": 16.1, "PBEsol": 16.7}, "relaxation_volume_with_the_Fermi_level_at_the_conduction_band_Å3": {"r²SCAN": 10.1, "HSE06": 9.2, "PBEsol": 9.2}}, "saddle": {"charge": 2, "net_spin_μB": 0, "structure_in_r²SCAN": {"point_group_within_0.04_Å": "3m", "in_words": "One Mg lies between the sites, with 3 As at 2.47 Å and 3 Al at 2.66 Å. The host's other largest moves are Al by 0.31 Å, Al by 0.31 Å and Al by 0.31 Å.", "nearest_atoms_Å": ["Mg 0.00 0.00 0.00", "As -0.73 -2.24 0.73", "As 2.24 0.73 0.73", "As -0.73 0.73 -2.24", "Al 0.84 -0.84 2.38", "Al -2.38 -0.84 -0.84", "Al 0.84 2.38 -0.84"]}, "Bader_charges_and_volumes_in_r²SCAN": "Mg +1.61 e and 6.1 Å³", "elastic_dipole_eV": {"r²SCAN": [9.3, 9.3, 9.3, -1.7, 1.7, 1.7], "HSE06": [9.0, 9.0, 9.0, -1.7, 1.7, 1.7], "PBEsol": [8.8, 8.8, 8.8, -1.6, 1.6, 1.6]}, "relaxation_volume_Å3": {"r²SCAN": 19.6, "HSE06": 19.1, "PBEsol": 19.5}, "relaxation_volume_with_the_Fermi_level_at_the_conduction_band_Å3": {"r²SCAN": 13.3, "HSE06": 12.2, "PBEsol": 12.0}}, "hop": {"largest_moves_between_its_ends": "Mg by (-1.4, 1.4, 1.4) Å", "barrier_eV": {"r²SCAN": 1.07, "HSE06": 1.04, "PBEsol": 0.97}, "migration_dipole_eV": {"r²SCAN": [1.5, 1.5, 1.5, -1.7, 1.7, 1.7], "HSE06": [1.4, 1.4, 1.4, -1.7, 1.7, 1.7], "PBEsol": [1.2, 1.2, 1.2, -1.6, 1.6, 1.6]}, "migration_volume_Å3": {"r²SCAN": 3.2, "HSE06": 3.0, "PBEsol": 2.8}, "slopes_of_the_barrier": {"meV_per_%_of_biaxial_strain": {"(0 0 1), (0 1 0), (1 0 0)": {"r²SCAN": -16, "HSE06": -15, "PBEsol": -12}}, "meV_per_%_of_strain_under_uniaxial_stress": {"[1 1 0], [0 1 -1], [1 0 1]": {"r²SCAN": -25, "HSE06": -25, "PBEsol": -23}, "[1 -1 0], [1 0 -1], [0 1 1]": {"r²SCAN": 9, "HSE06": 10, "PBEsol": 10}}}, "classical_rates_with_an_assumed_prefactor_of_1e13_per_s": {"at_400_°C": {"log10_of_hops_per_s": {"r²SCAN": 5.0, "HSE06": 5.2, "PBEsol": 5.8}, "factor_at_1_GPa_of_pressure": {"r²SCAN": 0.71, "HSE06": 0.73, "PBEsol": 0.74}, "range_of_the_methods_in_decades": 0.8}}}, "agreement_of_the_methods": "Each of the defect's volumes and slopes has 3 methods. Of the 8 that aren't close to zero, they agree on every sign, and their range is a median 10% of the largest size.", "series_in_r²SCAN": {"hydrostatic_pressure": {"volume_change_%": [-1.5, 0.0, 1.5], "pressure_GPa": [1.17, 0.0, -1.1], "lowest_form": {"mean_distance_from_Mg_to_its_4_nearest_As_Å": [2.511, 2.521, 2.53]}, "saddle": {"mean_distance_from_Mg_to_its_3_nearest_As_Å": [2.459, 2.469, 2.48]}, "barrier_eV": [1.091, 1.068, 1.046]}, "biaxial_strain_on_(0 0 1)_unless_another_is_named": {"strain_%": [-2.0, -1.0, 0.0, 1.0, 2.0], "stress_GPa": [-2.55, -1.23, 0.0, 1.15, 2.24], "volume_change_per_unit_strain": 1.05, "lowest_form": {"mean_distance_from_Mg_to_its_4_nearest_As_Å": [2.507, 2.514, 2.521, 2.528, 2.535]}, "saddle": {"mean_distance_from_Mg_to_its_3_nearest_As_Å": [2.454, 2.463, 2.469, 2.476, 2.484]}, "barrier_eV": [1.092, 1.082, 1.068, 1.051, 1.029]}, "uniaxial_stress_along_[1 1 0]_unless_another_is_named": {"strain_%": [-1.0, 0.0, 1.0], "stress_GPa": [-1.2, 0.0, 1.15], "volume_change_per_unit_strain": 0.52, "lowest_form": {"mean_distance_from_Mg_to_its_4_nearest_As_Å": [2.517, 2.521, 2.524]}, "saddle": {"direction": ["[1 -1 0]", null, "[1 1 0]"], "mean_distance_from_Mg_to_its_3_nearest_As_Å": [2.468, 2.469, 2.475]}, "barrier_eV": [1.058, 1.068, 1.044]}}, "run_times": ["r²SCAN relaxation and search for lower states of the perfect supercell, in the DFT code (256 atoms): 180 s on 32 vCPUs (AMD EPYC).", "r²SCAN relaxation and search for lower states, in the DFT code (257 atoms): 369 s on 32 vCPUs (AMD EPYC 9755).", "r²SCAN relaxations and searches for lower states under strain of the perfect supercell, in the DFT code, 4 runs (256 atoms): 453 to 918 s each on 32 vCPUs (AMD EPYC).", "r²SCAN relaxations and searches for lower states under strain, in the DFT code (257 atoms): 2,108 s on 32 vCPUs (Intel Xeon).", "r²SCAN saddle search and search for lower states, in the DFT code (257 atoms): 1,157 s on 32 vCPUs (AMD EPYC 9755).", "r²SCAN saddle searches and searches for lower states under strain, in the DFT code (257 atoms): 2,470 s on 32 vCPUs (AMD EPYC 9755).", "HSE06 relaxation and search for lower states of the perfect supercell, in the DFT code (256 atoms): 62 s on one H200.", "HSE06 relaxation and search for lower states, in the DFT code (257 atoms): 86 s on one H100.", "HSE06 saddle search and search for lower states, in the DFT code (257 atoms): 78 s on one H100.", "PBEsol relaxation and search for lower states of the perfect supercell, in the DFT code (256 atoms): 256 s on 16 vCPUs (AMD EPYC).", "PBEsol relaxation and search for lower states, in the DFT code (257 atoms): 505 s on 16 vCPUs (AMD EPYC 9755).", "PBEsol saddle search and search for lower states, in the DFT code (257 atoms): 451 s on 16 vCPUs (Intel Xeon 6975P-C)."]}